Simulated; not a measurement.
{"formula": "Y7Pt2Bi2", "space_group": "Imm2", "property": "electric field gradients and quadrupole couplings", "method": {"name": "r²SCAN", "program": "dft", "known_error": "These runs use the DFT code's usual PAW data, as the ground state did."}, "notes": ["Spin–orbit coupling is left out, which can move the gradients at and beside Pt and Bi. In our tests it moved some heavy elements' by next to nothing, and Bi's in Bi₂Se₃ by over half.", "We haven't compared a gradient at Pt with measurement, so the known error doesn't cover it.", "The gradients are those of the magnetic state, whose order, uneven filling of the orbitals or slight distortion can give a site a gradient or an asymmetry that the structure's symmetry forbids. Where it makes a site's atoms differ, the largest is given. An NQR line leaves out the hyperfine field of that order, which would split it.", "The remaining notes are on the crystal's structure and ground state.", "r²SCAN can give a metal moments that are too large, or that the real one lacks, and can choose the wrong order."], "caution": "Some of these results are doubtful; see the notes after them.", "values": {"sites": {"Y1": {"Vzz_1e21_V_per_m2": -0.57, "asymmetry": 0.24}, "Y2": {"Vzz_1e21_V_per_m2": 5.46, "asymmetry": 0.63}, "Y3": {"Vzz_1e21_V_per_m2": 3.08, "asymmetry": 0.58}, "Y4": {"Vzz_1e21_V_per_m2": 5.7, "asymmetry": 0.04}, "Pt": {"Vzz_1e21_V_per_m2": 27.0, "asymmetry": 0.5}, "Bi1": {"Vzz_1e21_V_per_m2": -7.75, "asymmetry": 0.15, "Vzz_axis": "along a", "isotope": "209Bi", "quadrupole_coupling_size_MHz": 79.1, "highest_NQR_line_MHz": 13.2}, "Bi2": {"Vzz_1e21_V_per_m2": -9.01, "asymmetry": 0.33, "Vzz_axis": "along a", "isotope": "209Bi", "quadrupole_coupling_size_MHz": 91.9, "highest_NQR_line_MHz": 15.2}}}, "structure": {"cell": {"a": 4.029, "b": 15.884, "c": 9.7}, "sites": [["Y", "2a", 0, 0, 0], ["Y", "4d", 0, 0.1267, 0.411], ["Y", "4d", 0, 0.3126, 0.6195], ["Y", "4d", 0, 0.3564, 0.2646], ["Pt", "4d", 0, 0.2392, 0.923], ["Bi", "2a", 0, 0, 0.6645], ["Bi", "2b", 0, 0.5, 0.7522]], "relaxed_in": "r²SCAN", "starting_structure": "a calculated one from the Alexandria database"}, "ground_state": {"method": "r²SCAN", "program": "dft", "energy_above_hull_meV_per_atom": 56, "magnetic_order": "antiferromagnetic"}, "notes_on_the_results": {"notes": ["The gradients are for atoms at rest. Vzz is the tensor's principal value of largest size. A coupling is the size of eQVzz/h, for the isotope's tabulated quadrupole moment Q (Stone, IAEA, INDC(NDS)-0833, 2021, and for Bi arXiv:2503.19488). A site's number counts its element's sites in the structure's order.", "By Löwdin's projections in the DFT code, Bi1's p orbital along the axis of Vzz holds 1.34 electrons, and the two across it 1.33 each on average; Bi2's p orbital along the axis of Vzz holds 1.33 electrons, and the two across it 1.32 each on average. These counts move charge from anions to cations, so they compare only between sites with like neighbours, and to about 0.03 electron. In our tests an imbalance of under 0.2 electron followed the gradient poorly.", "The gradient at Pt is what is left of large parts that cancel.", "At Y1, Y2, Y3, Y4 and Pt, a coarser mesh of k-points may change the gradient by up to a quarter, or by 0.04 × 10²¹ V/m² where it is small."]}, "run_times": {"this_property": ["r²SCAN single point with electric field gradients (22 atoms, 300 k-points, spin-polarised): 2.6 min on 16 vCPUs (Intel Xeon).", "r²SCAN single point with electric field gradients on a coarser k-mesh as a check (22 atoms, 144 k-points, spin-polarised): 1.8 min on 16 vCPUs (Intel Xeon).", "r²SCAN single point (22 atoms, 144 k-points, spin-polarised): 2.9 min on 16 vCPUs (AMD EPYC).", "Together these used 1.9 vCPU-hours."]}}